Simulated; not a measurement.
{"formula": "Fe2V(PO4)3", "space_group": "C2/c", "property": "lattice thermal conductivity", "of": {"temperature_K": 300}, "method": {"name": "the phonons' Boltzmann equation with three-phonon, four-phonon and isotope scattering but none by spins, and wave-like tunnelling between branches, on forces from r²SCAN+U", "program": "The DFT code, phono3py 4.13 and FourPhonon 1.3, with our own scripts for the force constants", "known_error": "In our test of r²SCAN near 300 K on 44 crystals that are bonded in three dimensions, it lay typically 13% above single crystals' measured values and 50% above polycrystals', and one in ten was off by a factor of 2. None of those was a metal or a magnet, or held hydrogen."}, "notes": ["The crystal is taken as perfectly ordered, and any mixing of its elements on one kind of site, as in a solid solution, would usually lower the conductivity, and greatly if their masses differ widely.", "The conductivity is a mean over directions, for the perfect lattice as it is at 0 K, whether or not that survives to this temperature.", "The force constants were fitted to the forces in 70 randomly displaced supercells, with Born charges found by perturbation theory with PBEsol+U, on the crystal as relaxed in that, with a U of 3.5 eV on Fe and 2.4 eV on V.", "The forces are those of the antiferromagnetic state that was calculated, at 0 K. Heat that the spins carry is left out, and so is their scattering of phonons. That scattering would lower the lattice's part, above all where the spins are disordered. In our test at 300 K, MnF₂, MnO and MnTe, and NiO and Fe₂O₃ with a U, came out at 0.7 to 1.4 times their measured conductivities, but Cr₂O₃ at 3.4 times.", "The strongest bonds set the cubic forces' share, which says little of a loosely held atom.", "The carriers' medians are weighted by the heat that each mode carries, and that of the free path needn't be the product of the other two. These medians follow whichever modes still carry the heat, so more scattering can raise them.", "Branches are counted from the lowest at each wavevector.", "The phonons' mesh has 150 wavevectors, and a listed mode's share of the heat is that of all its equivalent wavevectors together. The modes nearest Γ also stand for the longer waves that the mesh misses, so their shares, and those of the lowest frequencies, depend on the mesh. The four-phonon rates are sampled at random, so the lifetime and share of a mode that is scattered mostly that way can be far off.", "Tunnelling between branches is in the conductivity, and is left out of the shares of the heat and of the medians.", "An element's sites are numbered in the order in which the structure lists them.", "The heat capacity and the diffusivity too are the vibrations' alone.", "Wavevectors q are in the reciprocal axes of the conventional cell.", "The remaining notes are on the crystal's structure and ground state.", "The crystal's structure is within 0.1 Å of space group R-3c.", "In our tests on oxides, the gap in r²SCAN with a U missed measured ones by 0.5 eV on average, and was about as often too wide as too narrow.", "r²SCAN+U can choose the wrong magnetic order, or give one to a crystal that really has none.", "With a U, an order of the d orbitals can distort a crystal far more than it really does."], "caution": "The crystal's structure or ground state is in some doubt; see the notes after the results.", "structure": {"cell": {"a": 14.229, "b": 8.574, "c": 8.395, "beta": 123.54}, "sites": [["Fe", "8f", 0.1046, 0.25, 0.1485], ["V", "4c", 0.25, 0.25, 0], ["P", "4e", 0, 0.548, 0.25], ["P", "8f", 0.1499, 0.1002, 0.5477], ["O", "8f", 0.0343, 0.1405, 0.5032], ["O", "8f", 0.0553, 0.4491, 0.1752], ["O", "8f", 0.0955, 0.3438, 0.9043], ["O", "8f", 0.165, 0.1576, 0.393], ["O", "8f", 0.1747, 0.079, 0.0621], ["O", "8f", 0.2341, 0.1702, 0.7491]], "relaxed_in": "r²SCAN+U (U = 2.5 eV on Fe and 1 eV on V)", "starting_structure": "a calculated one from the Materials Project"}, "values": {"conductivity_W_per_m_K": 2.3, "conductivity_by_axis_W_per_m_K": {"a": 2.2, "b": 2.2, "c": 2.2}, "principal_conductivities_W_per_m_K": [2.1, 2.2, 2.5], "isotopically_pure_conductivity_W_per_m_K": 2.3, "conductivity_in_100_nm_grains_W_per_m_K": 2.1, "conductivity_by_axis_within_one_100_nm_grain_W_per_m_K": {"a": 2.0, "b": 2.1, "c": 2.0}, "frequency_below_which_heat_is_carried_in_100_nm_grains_cm-1": {"50%": 110, "90%": 325}, "percent_of_heat_by_the_lowest_three_branches_in_100_nm_grains": 38, "lattice_thermal_diffusivity_mm2_per_s": 0.99, "isochoric_heat_capacity_MJ_per_m3_K": 2.3, "heat_carriers": {"median_free_path_nm": 4.6, "median_speed_km_per_s": 2.8, "median_lifetime_ps": 1.8, "percent_of_heat_capacity_that_carries_half_the_heat": 1.6}, "frequency_below_which_heat_is_carried_cm-1": {"50%": 91, "90%": 301}, "percent_of_heat_by_frequency_cm-1": {"0 to 50": 33, "50 to 100": 19, "100 to 150": 18, "150 to 200": 11, "200 to 250": 5, "250 to 300": 3, "300 to 350": 2, "350 to 400": 2, "400 to 450": 1, "over 450": 5}, "percent_of_heat_by_branch": {"1": 14, "2": 27, "3": 6, "4": 2, "5": 2, "6": 2, "7 to 108": 48}, "modes_that_carry_the_most_heat": [{"branch": 2, "at": "q = (1/3, 0, 0)", "equivalent_wavevectors": 2, "frequency_cm-1": 39, "speed_km_per_s": 4.0, "lifetime_ps": 23, "percent_of_heat": 6.2}, {"branch": 2, "at": "q = (1/3, 1/5, −1/5)", "equivalent_wavevectors": 4, "frequency_cm-1": 48, "speed_km_per_s": 3.9, "lifetime_ps": 14, "percent_of_heat": 5.9}, {"branch": 2, "at": "q = (0, 0, 1/5)", "equivalent_wavevectors": 2, "frequency_cm-1": 40, "speed_km_per_s": 4.2, "lifetime_ps": 12, "percent_of_heat": 3.4}, {"branch": 2, "at": "q = (0, 1/5, 1/5)", "equivalent_wavevectors": 4, "frequency_cm-1": 45, "speed_km_per_s": 3.2, "lifetime_ps": 7.9, "percent_of_heat": 2.2}, {"branch": 2, "at": "q = (1/3, 1/5, 0)", "equivalent_wavevectors": 4, "frequency_cm-1": 46, "speed_km_per_s": 3.9, "lifetime_ps": 5.0, "percent_of_heat": 2.1}, {"branch": 1, "at": "q = (1/3, 0, 0)", "equivalent_wavevectors": 2, "frequency_cm-1": 33, "speed_km_per_s": 3.8, "lifetime_ps": 8.7, "percent_of_heat": 2.1}, {"branch": 3, "at": "q = (0, 1/5, 0)", "equivalent_wavevectors": 2, "frequency_cm-1": 63, "speed_km_per_s": 6.9, "lifetime_ps": 3.0, "percent_of_heat": 2.1}, {"branch": 2, "at": "q = (1/3, 0, −1/5)", "equivalent_wavevectors": 2, "frequency_cm-1": 31, "speed_km_per_s": 3.5, "lifetime_ps": 10.0, "percent_of_heat": 2.0}], "heat_capacity_weighted_anharmonic_linewidth_percent_of_frequency": 3.8, "cubic_forces_at_classical_thermal_displacements_percent_of_harmonic": 13, "four_phonon_percent_of_heat_carrying_phonons_scattering": 21, "tunnelling_percent_of_conductivity": 35}, "ground_state": {"method": "r²SCAN+U", "program": "dft", "energy_above_hull_meV_per_atom": 37, "magnetic_order": "antiferromagnetic", "kind_of_order_is_decided_in_this_method": false}, "notes_on_the_results": {"notes": ["The direction of the lowest principal value lies 25° from c.", "The conductivity would be 30% higher without four-phonon scattering, and unchanged in the relaxation-time approximation.", "Our own correction for the longest sound waves, which phono3py's mesh samples poorly, gives 10% of the conductivity.", "The grains' walls are taken to scatter every phonon. The conductivity in grains includes 0.79 W/(m K) of tunnelling, which was calculated again with the walls' scattering added to the modes' widths. The values by axis within one grain include tunnelling.", "Tunnelling isn't calculated again for the mean values without four-phonon scattering and with one isotope of each element, but is held at 0.79 W/(m K).", "By the fitted force constants, the lowest optical mode at Γ is 77 cm⁻¹, with 84% of its kinetic energy on O (43% on O1 and 33% on O4); and the lowest mode of the waves that double the cell, at q = (1/2, 1/2, 0), is 56 cm⁻¹, with 65% of its kinetic energy on O (26% on O4 and 14% on O1) and 20% on Fe. A mode can be low because its atoms are heavy, so these shares needn't show which atom is held most loosely.", "A separate calculation of its harmonic spectrum, by frozen waves, found no imaginary mode at its own wavevectors.", "The remaining notes are on the crystal's structure and ground state.", "The crystal's relaxation began in space group R-3c with 36 atoms in the primitive cell, and didn't keep that symmetry.", "The magnetic order is undecided, since the lowest states are too close to rank with confidence.", "The gap depends on the order: in r²SCAN+U and on the same k-points, another state, with a net moment of 2.0 μB per formula unit, has a gap that is 0.17 eV narrower."]}, "run_times": {"this_property": ["Drawing of randomly displaced supercells: 4 s on 4 vCPUs (AMD EPYC).", "r²SCAN+U single point, 74 runs (spin-polarised): from 55 s (108 atoms, 4 k-points) to 17 min (180 atoms, 6 k-points) on 16 vCPUs, summing to 5.2 h.", "PBEsol+U single point, 2 runs (36 atoms, 24 k-points, spin-polarised): 11 to 16 s each on 16 vCPUs.", "PBEsol+U search for the lowest filling of the orbitals (36 atoms, 6 k-points, spin-polarised, light settings): 1.9 min on 4 vCPUs (AMD EPYC).", "PBEsol+U relaxation, 2 runs (36 atoms, spin-polarised): 35 s (24 k-points, 9 steps) and 46 s (105 k-points, 2 steps) on 16 vCPUs (AMD EPYC).", "PBEsol+U single point with band energies, 2 runs (36 atoms, 105 k-points, spin-polarised): 52 s (bands at 48 k-points) and 82 s (bands at 123 k-points) on 16 vCPUs.", "PBEsol+U DFPT permittivity and Born charges with their ground state (36 atoms, 48 k-points, further k-points of its own for the field's response, spin-polarised): 10 min on 16 vCPUs (AMD EPYC).", "phono3py and FourPhonon, phonon Boltzmann transport with three-phonon scattering and randomly sampled four-phonon processes, after a fit of force constants to given forces (36 atoms, 150 three-phonon q-points): 12 min on 16 vCPUs (Intel Xeon).", "Together these used 90 vCPU-hours."]}}